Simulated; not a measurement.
{"material": "amorphous SiO₂", "defect": "interstitial Co", "method": "These results are calculated by density functional theory, in the hybrid HSE06 unless a key names another functional. The film is modelled by 6 periodic cells, with no surface, which were chosen from 12 for a low energy, a wide gap and few dangling bonds. First the learned potential PET-MAD-S 1.6 quenched them from the melt at about 80 K/ps, with springs to keep hot anions from pairing. r²SCAN then aged each by keeping whichever of over 100 local disturbances lowered it, and r²SCAN+rVV10 relaxed it to zero stress. Plain r²SCAN then relaxed its atoms once more. Each site is a random hollow of a cell. The film only relaxes about the defect, and isn't melted or annealed with it, so an impurity that was there during growth may be bonded otherwise. The search can move the defect by a bond or more, and to another place at each charge. Our plane-wave PAW DFT code relaxed each charge at fixed volume and spin, first in r²SCAN (500 eV) from distorted starts and from the neighbouring charges' structures, and then in HSE06 (450 eV) from the best of those, at the k-point (¼, ¼, ¼), with Γ too for the band edges. Spin–orbit coupling and zero-point motion are left out. Charged cells have Kumagai and Oba's correction, and vertical levels that of Gake et al., both in our own code, with the film's dielectric constants from perturbation theory in r²SCAN, at Γ in one to three of its cells.", "known_error": "In our tests, mostly on vacancies, H and main-group guests in oxides and nitrides, a site's thermodynamic level in HSE06 moved by 0.05 eV in VASP at the same structures (root mean square), by 0.2 in a cell four times as large, and by 0.2 with 60% more starts, which moved a mean of six sites by 0.1. Most hardly moved, and a few by 1 eV or more. Those starts moved HSE06's vertical levels by 0.4 eV, and formation energies in both HSE06 and r²SCAN by 0.2, apart from two sites in Si₃N₄. Where we compared them, HSE06's gaps of such cells lay from about 1.5 eV under measured ones (SiO₂ and AlN) to about 1 over (Nb₂O₅), so whether a level near an edge is in a real film's gap isn't settled.", "check_against_measurements": "In HSE06, eleven vertical levels in amorphous oxides were 0.9 eV from measured absorption, photoemission and detrapping energies (root mean square), which misses our bar of 0.6, though an absorption also has the attraction that these leave out. The error in a change was 1.2 eV, against 2.1 for predicting none. HSE06's thermodynamic levels in two silicate glasses failed against redox potentials in melts: under 80% of pairs were in order, and changes were worse than predicting none. A melt compensates each charge and these cells don't, and the errors follow the defect's charge, by about 1 eV for each unit.", "warnings": ["Some of these results are doubtful; see the notes after them."], "definitions": "A level is the Fermi level at which two relaxed charges are equal in energy, whatever barrier lies between them. A vertical level keeps the atoms of its first charge, and has no attraction between electron and hole. Each method's edges are its own highest filled and lowest empty levels of the same cell with nothing added. They can be tail states, and they and the film's own traps can lie on the miscoordinated atoms that a fast quench leaves. U is the level at which a charge gains an electron less that at which it loses one. It is given only at sites where every carrier is on or beside the defect, and the spin on the Co changes in both steps with no bond between anions made or broken, so its mean needn't be the difference of the mean levels. A carrier counts as spread if under about half of it lies in a sphere of 15 atoms' volume. So small a cell can't hold a shallow, hydrogen-like state. A state with no unpaired electron is spin-restricted. Each method has its own state of each charge, which is the lowest that it found, except that one with a spread carrier has to be 0.7 eV lower to count, and one with a carrier trapped elsewhere 0.5 eV. Charges that weren't tried can be lower, as the film itself can trap further carriers. A bond is any contact within 0.45 Å of the covalent radii's sum that no third atom bridges at over 80°. Formation energies have the Fermi level at the method's own valence edge, and exchange atoms with fcc Co. They leave out what the glass itself gained, where undoing the defect shows a gain. If the Co held all the change, its formal valence would be the charge.", "charges_tried": ["+2", "+1", "0"], "charges_left_out_as_too_large_for_the_cell": ["+4", "+3"], "sites": 6, "levels": [{"charges": "+2/+1", "above_valence_edge_in_hse06_ev": {"mean": 2.37, "standard_deviation": 0.25, "sites": 6}, "below_conduction_edge_in_hse06_ev": {"mean": 5.12, "standard_deviation": 0.23, "sites": 6}, "above_valence_edge_by_site_in_hse06_ev": [2.54, 2.64, 2.07, 2.13, 2.24, 2.6], "above_valence_edge_in_r2scan_ev": {"mean": 1.32, "standard_deviation": 0.25, "sites": 6}}, {"charges": "+1/0", "above_valence_edge_in_hse06_ev": {"mean": 5.37, "standard_deviation": 0.62, "sites": 6}, "below_conduction_edge_in_hse06_ev": {"mean": 2.13, "standard_deviation": 0.62, "sites": 6}, "above_valence_edge_by_site_in_hse06_ev": [5.69, 5.53, 5.66, 5.47, 5.73, 4.11], "above_valence_edge_in_r2scan_ev": {"mean": 4.37, "standard_deviation": 0.6, "sites": 6}}], "vertical_levels": [{"from_charge": "+2", "to_charge": "+1", "above_valence_edge_in_hse06_ev": {"mean": 3.46, "standard_deviation": 0.32, "sites": 6}, "below_conduction_edge_in_hse06_ev": {"mean": 4.03, "standard_deviation": 0.31, "sites": 6}, "above_valence_edge_by_site_in_hse06_ev": [3.57, 3.77, 2.99, 3.14, 3.53, 3.74]}, {"from_charge": "+1", "to_charge": "+2", "above_valence_edge_in_hse06_ev": {"mean": 1.33, "standard_deviation": 0.19, "sites": 6}, "below_conduction_edge_in_hse06_ev": {"mean": 6.16, "standard_deviation": 0.17, "sites": 6}, "above_valence_edge_by_site_in_hse06_ev": [1.45, 1.53, 1.15, 1.12, 1.21, 1.52]}, {"from_charge": "+1", "to_charge": "0", "above_valence_edge_in_hse06_ev": {"mean": 7.12, "standard_deviation": 0.12, "sites": 4}, "below_conduction_edge_in_hse06_ev": {"mean": 0.37, "standard_deviation": 0.1, "sites": 4}, "above_valence_edge_by_site_in_hse06_ev": [7.24, null, 7.19, 6.96, 7.07, null], "notes_on_hse06": ["At 2 of the 6 sites there is no value, as a carrier lay away from the defect, the orbital nearest the gap wasn't the defect's, the changed state wasn't found on it, or a calculation failed. The mean leaves such sites out."]}, {"from_charge": "0", "to_charge": "+1", "above_valence_edge_in_hse06_ev": {"mean": 2.89, "standard_deviation": 0.62, "sites": 6}, "below_conduction_edge_in_hse06_ev": {"mean": 4.6, "standard_deviation": 0.59, "sites": 6}, "above_valence_edge_by_site_in_hse06_ev": [3.87, 2.61, 3.23, 2.77, 2.82, 2.03]}], "u_by_charge_in_hse06_ev": {"+1": {"mean": 3.0, "standard_deviation": 0.77, "sites": 6}}, "states_in_hse06": [{"charge": "+2", "sites_by_where_its_carriers_lie": {"on or beside the defect": 6}, "sites_where_it_is_the_lowest_of_the_charges_tried_somewhere_in_the_gap": 6, "sites_by_unpaired_electrons": {"3": 6}, "sites_by_element_with_most_spin": {"Co": 6}, "spin_on_the_added_Co_where_the_state_has_unpaired_electrons": {"mean": 2.8, "standard_deviation": 0.01, "sites": 6}, "bonds_of_the_added_Co": {"O": {"mean_number": 4.0, "mean_length_angstrom": 2.1}}, "formation_energy_in_r2scan_ev": {"mean": -1.7, "standard_deviation": 0.3, "sites": 6}}, {"charge": "+1", "sites_by_where_its_carriers_lie": {"on or beside the defect": 6}, "sites_where_it_is_the_lowest_of_the_charges_tried_somewhere_in_the_gap": 6, "sites_by_unpaired_electrons": {"2": 6}, "sites_by_element_with_most_spin": {"Co": 6}, "spin_on_the_added_Co_where_the_state_has_unpaired_electrons": {"mean": 1.96, "standard_deviation": 0.01, "sites": 6}, "bonds_of_the_added_Co": {"O": {"mean_number": 3.2, "mean_length_angstrom": 2.15}}, "formation_energy_in_r2scan_ev": {"mean": -0.38, "standard_deviation": 0.1, "sites": 6}}, {"charge": "0", "sites_by_where_its_carriers_lie": {"on or beside the defect": 6}, "sites_where_it_is_the_lowest_of_the_charges_tried_somewhere_in_the_gap": 6, "sites_by_unpaired_electrons": {"3": 5, "1": 1}, "sites_by_element_with_most_spin": {"Co": 6}, "spin_on_the_added_Co_where_the_state_has_unpaired_electrons": {"mean": 2.5, "standard_deviation": 0.53, "sites": 6}, "bonds_of_the_added_Co": {"O": {"mean_number": 1.7, "mean_length_angstrom": 2.17}, "Si": {"mean_number": 0.7, "mean_length_angstrom": 2.34}}, "formation_energy_in_r2scan_ev": {"mean": 3.99, "standard_deviation": 0.67, "sites": 6}}], "film": {"cells": 6, "atoms_in_a_cell": {"O": 72, "Si": 36}, "atoms_of_all_its_cells_by_number_of_bonds_in_r2scan": {"O": {"2": 432}, "Si": {"4": 216}}, "density_in_r2scan_rvv10_g_per_cm3": 2.26, "static_dielectric_constant_in_r2scan": 3.8, "electronic_dielectric_constant_in_r2scan": 2.14, "gap_in_hse06_ev": 7.49, "gap_in_r2scan_ev": 6.37, "cells_found_to_trap_one_hole_stably_with_nothing_added_in_hse06": "2 of 6", "cells_found_to_trap_one_electron_stably_with_nothing_added_in_hse06": "1 of 6"}, "notes_on_the_results": {"warnings": ["HSE06 often shares a hole between two O in silica, as at five of our six sites of Al there, where spin resonance finds it on one."]}, "run_times": ["a batch of r²SCAN relaxations in our DFT code, 134 runs (108 to 109 atoms): 15 to 2,342 s each on 16 vCPUs (AMD EPYC, Intel Xeon).", "a batch of r²SCAN single points in our DFT code, 6 runs (108 atoms): 9 to 12 s each on 16 vCPUs (AMD EPYC).", "a batch of HSE06 relaxations in our DFT code, 40 runs (108 to 109 atoms): 48 to 4,300 s each on 16 vCPUs (AMD EPYC).", "a batch of HSE06 single points in our DFT code, 12 runs (108 to 109 atoms): 28 to 1,775 s each on 16 vCPUs (AMD EPYC)."]}